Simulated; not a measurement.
{"formula": "ZnGeAs2", "space_group": "P-4m2", "property": "vacancy", "of": {"defect": "Ge vacancy", "ends_as": "As on Ge's site beside a vacancy of As", "charge": 0}, "method": {"name": "r²SCAN supercell, relaxed in a fixed cell", "program": "dft", "known_error": "In 25 pure metals the vacancy's energy was 0.3 eV from the measured one on average and up to 1.1 eV off; no alloy or metallic compound was checked, and of magnetic compounds only two oxides, whose O vacancies were 0.3 and 0.9 eV too high."}, "notes": ["It is in a supercell of 48 atoms that repeats every 10.6 Å.", "Its cell was run without spin, so no moment was looked for.", "In the compound the chemical potential of Ge is at most its element's, and wherever it is lower, the vacancy costs less by as much."], "caution": "The crystal's structure or ground state is in some doubt; see the notes after the results.", "structure": {"cell": {"a": 3.98, "c": 5.685}, "sites": [["Zn", "1a", 0, 0, 0], ["Ge", "1c", 0.5, 0.5, 0.5], ["As", "2g", 0, 0.5, 0.2435]], "relaxed_in": "r²SCAN", "starting_structure": "a calculated one from the Materials Project"}, "values": {"formation_energy_with_its_atom_put_in_its_element_eV": 1.78, "the_same_with_no_atom_moved_eV": 3.4, "element_as": "Ge (space group Fd-3m)", "change_of_net_moment_muB": null}, "ground_state": {"method": "r²SCAN", "program": "dft", "energy_above_hull_meV_per_atom": 27, "magnetic_order": "none"}, "notes_on_the_results": {"notes": ["Relaxing moves the nearest atoms: 4 As by between 2.26 Å inwards and 0.02 Å outwards. One As atom moves into the empty site and leaves its own, so the defect is an antisite beside a vacancy of As. The distances that shorten by 0.4 Å or more, to under 3.6 Å, are 3 As–As from 4.03 to 2.50 Å.", "A learned potential (PET-OMat) gave DFT its first guess. It also pushed the atoms around this vacancy to look for other minima, and the lowest that it reached in that way led DFT to the form that counts. Such a search can miss a still lower one. Also relaxed: the same site from its first guess, 1.23 eV higher (its largest move is As's 0.29 Å). That comparison is only on the relaxation's coarser k-points.", "The remaining notes are on the crystal's structure and ground state.", "The crystal lies 27 meV per atom above another structure of this formula, a measured one (COD 2310650) in space group I-42d.", "The ground state's bands, in r²SCAN, touch or overlap only slightly, and that functional can close a real gap."]}, "run_times": {"this_property": ["The learned potential PET-OMat, relaxations of a supercell with a vacancy (47 atoms, 1 defect position): 38 s on 16 vCPUs (AMD EPYC).", "r²SCAN relaxation in a fixed cell, 3 runs (3×3×3 k-mesh): from 55 s (47 atoms, 6 steps) to 2.6 min (48 atoms, 5 steps) on 16 vCPUs, summing to 4.8 min.", "r²SCAN single point, 3 runs: from 25 s (4 atoms, 1,800 k-points) to 7.3 min (47 atoms, 150 k-points) on 16 vCPUs (Intel Xeon), summing to 8.8 min.", "r²SCAN single point (4 atoms, 324 k-points): 25 s on 4 vCPUs (Intel Xeon).", "Together these used 3.8 vCPU-hours.", "Its runs, timed or not, include those on the perfect crystal, but not any shared ones behind its element's energy."]}}